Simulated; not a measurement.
{"formula": "Ba2LaS3", "space_group": "P-3m1", "property": "Bader charges", "method": {"name": "r²SCAN+rVV10, with Bader's analysis of the density", "program": "our DFT code", "known_error": "In our tests on over 100 crystals, our DFT code's and VASP's mean charges of an element differed by 0.01 e in the median, and by about 0.3 e at most, in perchlorates, where our DFT code's match a calculation with all the electrons."}, "notes": ["A Bader charge is not an oxidation state: in a salt it's usually smaller, and in an alloy it also counts how the atoms share the space.", "Our own script averages the atoms' charges, and gives any maximum of the density on a bond between two like atoms of a non-metal or metalloid to those atoms.", "Electrons between the atoms, as in an electride, count as an atom's unless the density has a maximum there."], "structure": {"cell": {"a": 4.338, "c": 10.894}, "sites": [["Ba", "2d", "1/3", "2/3", 0.3277], ["La", "1a", 0, 0, 0], ["S", "1b", 0, 0, 0.5], ["S", "2d", "1/3", "2/3", 0.8532]], "relaxed_in": "r²SCAN+rVV10", "starting_structure": "a calculated one from the Open Quantum Materials Database"}, "values": {"mean_charges_e": {"Ba": 1.37, "La": 1.73, "S": -1.49}, "mean_basin_volumes_Å3": {"Ba": 27.3, "La": 23.3, "S": 33.2}}, "ground_state": {"method": "r²SCAN+rVV10", "program": "our DFT code", "energy_above_hull_meV_per_atom": 29, "magnetic_order": "none"}, "run_times": {"this_property": ["Our DFT code, r²SCAN+rVV10 single point with Bader charges (6 atoms, 576 k-points): 16 s on 4 vCPUs (AMD EPYC)."]}}